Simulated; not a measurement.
{"formula": "LaCo2AsN", "space_group": "Cmcm", "property": "surface energy and work function", "of": {"face": "(0 0 1)", "termination": "half a plane of LaAs, with Co at 1.39 Å beneath it as cut"}, "method": {"name": "r²SCAN on a slab", "program": "dft", "known_error": "In our r²SCAN tests on four faces of Fe and Ni, work functions were 0.25 to 1.0 eV too low, and Fe's mean surface energy matched measurement; other magnets' are untested."}, "notes": ["The slab was started in the crystal's magnetic order, and no other was tried at the face.", "The surface stress is rough: in our test on one face of a metal, it went from 0.8 to 1.9 N/m with the mesh and the thickness.", "The moments are sizes, for each element's outermost atoms, however deep those lie. Each is within a sphere whose radius is about 0.4 of its atom's shortest bond, so a change in that bond at the face changes the value by that alone.", "The cut leaves half of one plane on each side, and a face that ends in a whole plane can have very different values.", "The cut breaks 19.2 La–Co (3.15 to 3.29 Å), 14.4 Co–As (2.40 to 2.44 Å), 9.6 La–N (2.61 Å), 4.8 Co–Co (2.77 Å), 4.8 La–As (3.15 Å) and 4.8 La–La (3.62 Å) bonds per nm², for the two new faces together.", "The slab is bare and stoichiometric. A learned potential (PET-OMat) chose its cut and starting positions, from which r²SCAN relaxed it. A reconstruction may have been missed, and no other thickness was tried.", "The remaining notes are on the crystal's structure and ground state.", "r²SCAN can give a metal moments that are too large, or that the real one lacks, and can choose the wrong order.", "r²SCAN puts the magnetic metals Cr, Fe and Co too low in energy beside many of their compounds, so this crystal's energy above the hull may be too high."], "values": {"surface_energy_J_per_m2": 1.29, "work_function_eV": 3.02, "tensile_surface_stress_averaged_over_directions_N_per_m": 0.5, "outer_atoms_move_out_from_slab_middle_A": {"La": -0.05, "As": 0.11}, "moment_within_spheres_of_topmost_atoms_μB": {"Co": 1.69}, "their_moment_within_spheres_in_the_crystal_μB": {"Co": 1.43}}, "structure": {"cell": {"a": 3.768, "b": 11.085, "c": 7}, "sites": [["La", "4c", 0, 0.4581, 0.25], ["Co", "8f", 0, 0.1671, 0.0521], ["As", "4c", 0, 0.7306, 0.25], ["N", "4a", 0, 0, 0]], "relaxed_in": "r²SCAN", "starting_structure": "a calculated one from the Materials Project", "slab": {"atoms": 40, "thickness_A": 14.0, "surface_cell": {"a": 5.85, "b": 7.54, "gamma": 108.8}}}, "ground_state": {"method": "r²SCAN", "program": "dft", "energy_above_hull_meV_per_atom": 19, "magnetic_order": "antiferromagnetic"}, "run_times": {"this_property": ["The learned potential PET-OMat, first guess at the structure, which DFT may not use (10 atoms): 13 s on 4 vCPUs (AMD EPYC).", "The learned potential PET-OMat, screening and relaxations of candidate slabs, 3 runs (at most 96 atoms): from 37 s (1 face) to 4.8 min (15 faces) on 16 vCPUs (AMD EPYC), summing to 6.5 min.", "r²SCAN relaxation in a fixed cell, 3 runs (spin-polarised, cell with vacuum): from 6.1 min (40 atoms, 35 k-points, 7 steps) to 11 min (50 atoms, 28 k-points, 8 steps) on 16 vCPUs (AMD EPYC), summing to 24 min.", "r²SCAN single point, 6 runs (spin-polarised): from 2.2 min (10 atoms, 1,560 k-points) to 8.7 min (40 atoms, 80 k-points, cell with vacuum) on 16 vCPUs (AMD EPYC), summing to 29 min.", "Together these used 16 vCPU-hours.", "These runs were for 3 cuts of its faces together."]}}